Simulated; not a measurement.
{"formula": "Rb3MnH6", "space_group": "Fm-3m", "property": "magnetic ground state among collinear orders", "method": {"name": "r²SCAN", "program": "dft", "known_error": "On insulators without a U in our tests, it told rightly whether a magnet has a net moment or is an antiferromagnet in 124 of 135, missed measured ordered moments by 0.4 μB on average, and gave an order to 9 of 22 that really have none. Its competing phases and elements may have used any of our builds. Put on one zero, their energies agreed within 0.13 meV per atom in nine of ten, but about one magnetic run in fifty ended in another state."}, "notes": ["The moments are spins alone, and a site's is that within a sphere whose radius is about 0.4 of its atom's shortest bond."], "caution": "Some of these results are doubtful; see the notes after them.", "values": {"magnetic_order": "ferromagnetic", "kind_of_order_is_decided_in_this_method": false, "net_moment_μB_per_formula_unit": 2.0, "magnetisation_T": 0.14, "site_moments_μB": {"Mn": 1.6}, "list_of_orders": [{"order": "parallel spins", "energy_meV_per_magnetic_atom": 0}, {"order": "spins opposed in none of the Mn–Mn pairs at 6.12 Å, half at 6.15 Å and all at 6.17 Å", "energy_meV_per_magnetic_atom": 0.6}, {"order": "spins opposed in all of the Mn–Mn pairs at 6.12 Å, half at 6.15 Å and none at 6.17 Å", "energy_meV_per_magnetic_atom": 1.0}, {"order": "spins opposed in all of the Mn–Mn pairs at 6.12 Å, half at 6.15 Å and all at 6.17 Å", "energy_meV_per_magnetic_atom": 1.0}]}, "structure": {"cell": {"a": 8.696}, "sites": [["Rb", "4a", 0, 0, 0], ["Rb", "8c", 0.25, 0.25, 0.25], ["Mn", "4b", 0.5, 0.5, 0.5], ["H", "24e", 0.3083, 0, 0]], "relaxed_in": "r²SCAN", "starting_structure": "a calculated one from the Alexandria database"}, "ground_state": {"method": "r²SCAN", "program": "dft", "energy_above_hull_meV_per_atom": 19}, "notes_on_the_results": {"notes": ["By their coarse meshes of k-points, the list's energies can be several meV off.", "The magnetic order is undecided, since the lowest states are too close to rank with confidence. One of them has opposed spins and no net moment, and the values are for another.", "This is the lowest state found from ten collinear starts. The list's distances and energies, per Mn, are from rougher runs with fewer k-points, on the structure relaxed from parallel spins. With the full k-points, and relaxed only where that promised a gain, the best other state lies 0.6 meV per Mn higher. The gap depends on the order: in r²SCAN and on the same k-points, another state, with opposed spins and no net moment, has a gap that is 0.29 eV wider. The list leaves out further states, from +3.1 up.", "In its magnetic order, a distortion strains the crystal by up to 0.5%, which is averaged out in the structure that is given.", "Without a U, the gap in r²SCAN of a compound with moments on an open d shell can be several times too narrow.", "The search for the ground state has two passes, and its times and messages cover both. That descent is used where it ends clearly lower. The competing phases had no such descent, so a magnetic one may have a lower state too, which would raise the crystal against it. Other runs, those with parallel spins too, may have ended in higher fillings of the orbitals with no warning, so the differences between the magnetic orders can be off either way.", "The filling of the orbitals can lower the symmetry, and so split sites and k-points that would be equivalent. The space group, polarity and names of k-points here are those of the structure with any slight distortion averaged out. To within 0.01 Å, the relaxed atoms themselves have the space group Immm."]}}